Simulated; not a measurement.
{"formula": "MgFe2O4", "space_group": "Imma", "property": "the elastic constants, and the bulk, shear and Young's moduli", "method": {"name": "small strains, starting from the crystal as relaxed in PBE+D3", "program": "our DFT code", "run_in": "PBE+D3", "as_run": ["Our DFT code strained the relaxed crystal, in PBE+D3."], "by_quantity": ["elastic constant C₁₁, elastic constant C₁₂, elastic constant C₁₃, elastic constant C₃₃, elastic constant C₄₄, elastic constant C₆₆: PBE+D3; in the model cell's axes, which needn't be the real crystal's"], "in_general": "The cell is strained slightly along each independent direction, its atoms are relaxed, and the elastic constants are read from the stresses, in the ground state's own method and magnetic order. The moduli are Hill's means for a dense polycrystal at 0 K. They say how a perfect crystal gives at first, and nothing of when it yields or breaks. Our DFT code, VASP or ABINIT gives the forces and stresses, and our own scripts fit the constants to them. Outside our DFT code they also relax the atoms, and they correct VASP's stress for its cutoff.", "caveats": ["The ground state's runs didn't search the filling of the open d or f shell, so a state of lower energy, perhaps with a gap, may have been missed.", "The real crystal is a cubic spinel that is mostly inverse, with Mg and Fe mixed on the octahedral sites. This is an ordered model of the wholly inverse one, in Imma, whose a and b axes lie at 45° to the cube's."]}, "notes": ["Our DFT code strained the relaxed crystal, in PBE+D3."], "caution": "Some of these results are doubtful; see the notes after them.", "structure": {"cell": {"a": 5.871, "b": 5.962, "c": 8.283}, "sites": [["Mg", "4a", 0, 0, 0], ["Fe", "4c", 0.25, 0.25, 0.25], ["Fe", "4e", 0, 0.25, 0.6216], ["O", "8h", 0, 0.0109, 0.2512], ["O", "8i", 0.2416, 0.25, 0.0142]], "relaxed_in": "PBE+D3", "starting_structure": "a guess, made by putting its elements into the structure of NiFe2O4 from the Materials Project"}, "values": {"bulk_modulus_in_GPa": 162, "shear_modulus_in_GPa": 71, "Young's_modulus_in_GPa": 185}, "notes_on_the_results": {"notes": ["Elastic constants in GPa (atoms relaxed under strains of about 2%, x along a and y in the plane of a and b): C₁₁ = 253, C₁₂ = 101, C₁₃ = 111, C₂₂ = 275, C₂₃ = 140, C₃₃ = 231, C₄₄ = 87.9, C₅₅ = 85.6, C₆₆ = 53.9.", "A polycrystal, by Hill's mean: bulk modulus 162 GPa, shear modulus 70.8 GPa, Young's modulus 185 GPa, Poisson's ratio 0.31."], "on_the_method": {"caveats": ["D3's coefficients change steeply with this crystal's size, which may have given it a false cell, energy, modulus or magnetic order."]}}, "run_times": {"this_calculation": ["Our DFT code, PBE+D3 relaxation in a fixed cell for the elastic constants, 7 runs (14 atoms, 12×12×12 k-mesh, spin-polarised): from 75 s (3 steps) to 7.7 min (5 steps) on 16 vCPUs, summing to 35 min."]}}